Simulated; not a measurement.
{"formula": "Cs3As2Cl9", "space_group": "P-3m1", "property": "effective masses", "method": {"name": "r²SCAN+rVV10 without spin–orbit coupling or phonons, as the bare bands' conductivity masses, averaged over each edge's carriers at 300 K", "program": "The DFT code and BoltzTraP2 26.3.1", "known_error": "In our tests against HSE06 with spin–orbit coupling, r²SCAN's mean masses were 8% off for the electrons of 12 semiconductors and 13% off for the holes of nine, which were mostly too light."}, "notes": ["A carrier's mass is the harmonic mean over directions.", "The distance to the next band is the least at one k-point, among the states within 0.1 eV of the edge.", "The remaining notes are on the crystal's structure and ground state.", "The gap of a halide in r²SCAN+rVV10 is typically 25 to 35% too narrow, by our tests."], "values": {"electron_mass_mₑ": 0.61, "electron_masses_by_direction_mₑ": {"in the ab plane": 0.62, "along c": 0.58}, "electron_density_of_states_mass_mₑ": 1.8, "effective_density_of_conduction_states_at_300_K_per_cm3": 5.8e+19, "conduction_bottom_at": "Γ", "distance_to_the_next_conduction_band_eV": 0.09, "hole_mass_mₑ": 1.1, "hole_masses_by_direction_mₑ": {"in the ab plane": 1.9, "along c": 0.63}, "hole_density_of_states_mass_mₑ": 1.4, "effective_density_of_valence_states_at_300_K_per_cm3": 4.1e+19, "valence_top_at": "Γ", "distance_to_the_next_valence_band_eV": 1.19}, "structure": {"cell": {"a": 7.311, "c": 8.918}, "sites": [["Cs", "1a", 0, 0, 0], ["Cs", "2d", "1/3", "2/3", 0.3239], ["As", "2d", "1/3", "2/3", 0.8124], ["Cl", "3e", 0.5, 0, 0], ["Cl", "6i", 0.1782, 0.8218, 0.6697]], "relaxed_in": "r²SCAN+rVV10", "starting_structure": "a calculated one from the Materials Project"}, "ground_state": {"method": "r²SCAN+rVV10", "program": "dft", "energy_above_hull_meV_per_atom": 0, "magnetic_order": "none"}, "notes_on_the_results": {"notes": ["The remaining notes are on the crystal's structure and ground state.", "The crystal's relaxation began in space group P321 with 14 atoms in the primitive cell, and ended within 0.03 Å of the higher symmetry of space group P-3m1."]}, "run_times": {"this_property": ["r²SCAN+rVV10 single point with band energies, 5 runs (14 atoms, 36 k-points): from 8 s (bands at 24 k-points) to 26 s (bands at 320 k-points) on 16 vCPUs (AMD EPYC), summing to 92 s.", "r²SCAN+rVV10 single point with band energies (14 atoms, 36 k-points, bands at 16 k-points): 12 s on 4 vCPUs (AMD EPYC).", "BoltzTraP2, band interpolation and Boltzmann transport (14 atoms, 4 bands, 398 irreducible k-points): 7 s on 4 vCPUs (AMD EPYC).", "Together these used 26 vCPU-minutes."]}}